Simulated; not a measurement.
{"title": "HF breaking the Si–N back bond (to *N) of (*N)₂(*NH)SiF, on β-Si₃N₄(0001) with 6.0 OH and 6.0 NH per nm²", "sort": "cleavage of a back bond", "process": "chemical etching, by neutral molecules or atoms in a vacuum, with no ions, light or solvent", "equation": "(*N)₂(*NH)SiF + HF(g) → (*N)(*NH)SiF₂ + *NH", "notation": "A star marks an atom that is bound to the rest of the solid, a dot a dangling bond, and (g) one molecule or atom in the gas.", "surface": "β-Si₃N₄(0001) with 6.0 OH and 6.0 NH per nm². On the reacting Si atom, F took the place of OH.", "molecules": ["HF, hydrogen fluoride"], "series": [{"series": "A molecule breaks one of a surface atom's bonds (the proton's relay: none; the surface: β-Si₃N₄(0001) with 6.0 OH and 6.0 NH per nm²; the site: 1; the bond: to *N (a back bond); the atom's end groups: F; the atom's bonds to the solid: 3)", "what_changes": "the etchant", "here": "HF"}, {"series": "A molecule breaks one of a surface atom's bonds (the etchant: HF; the surface: β-Si₃N₄(0001) with 6.0 OH and 6.0 NH per nm²; the site: 1; the bond: to *N (a back bond); the atom's end groups: F; the atom's bonds to the solid: 3)", "what_changes": "the proton's relay", "here": "none"}, {"series": "A molecule breaks one of a surface atom's bonds (the etchant: HF; the proton's relay: none; the surface: β-Si₃N₄(0001) with 6.0 OH and 6.0 NH per nm²; the site: 1; the atom's end groups: F; the atom's bonds to the solid: 3; the kind of bond: one to the solid)", "what_changes": "the bond", "here": "to *N (a back bond)"}, {"series": "A molecule breaks one of a surface atom's bonds (the etchant: HF; the proton's relay: none; the surface: β-Si₃N₄(0001) with 6.0 OH and 6.0 NH per nm²; the site: 1; the bond: to *N (a back bond); the atom's bonds to the solid: 3)", "what_changes": "the atom's end groups", "here": "F"}, {"series": "A molecule breaks one of a surface atom's bonds (the etchant: HF; the proton's relay: none; the atom's end groups: F; the atom's bonds to the solid: 3; the kind of bond: one to the solid)", "what_changes": "the surface and its site, and where an atom has unlike bonds the one that breaks", "here": "β-Si₃N₄(0001) with 6.0 OH and 6.0 NH per nm²; site 1; (*N)₂(*NH)SiF; bond to *N (a back bond)"}, {"series": "A molecule breaks one of a surface atom's bonds (the etchant: HF; the proton's relay: none; the surface: β-Si₃N₄(0001) with 6.0 OH and 6.0 NH per nm²; the site: 1; the atom's end groups at first: F; the kind of bond: one to the solid; the earlier steps' gas: HF)", "what_changes": "the number of earlier steps on that atom, and where an atom has unlike bonds the one that breaks", "here": "0, (*N)₂(*NH)SiF, bond to *N (a back bond)"}], "method": {"slab": "The slab was cut from the bulk crystal, with five atomic planes. Its lowest layers are held at the bulk's places, and their cut bonds are capped with H. Its top was annealed with the learned potential PET-MAD-S 1.6, and r²SCAN+rVV10 then chose among several forms. For this record DFT relaxed all but the 60 held atoms of the slab's 149 (Si₄₅N₆₀H₃₅O₈F), in a periodic cell of 13.16 by 13.16 Å at 120° (1.50 nm²) that is 25 Å high. The cell's sides and the held atoms' places were set beforehand, with our DFT code, another plane-wave PAW code.", "dft": "Plane-wave PAW DFT in VASP 6.6.1, with a cutoff of 500 eV, the Γ point alone, Gaussian smearing of 0.01 eV and a dipole correction. Each gas is one molecule in a box, at the same cutoff. The PAW datasets are VASP's F_GW_new, H_GW, N_GW_new, O_GW_new and Si, whose projectors are applied in real space on slabs. Structures were converged on r²SCAN+rVV10's own forces, to 0.03 eV/Å unless a doubt says otherwise, by our optimiser, in which a learned potential only chooses the next point. Each energy is then a single point from a fresh start, with its total moment held at a whole number. Where a closed shell on a slab had orbitals that polarise easily, or a narrow gap, a start with opposed moments was tried too, and a triplet if that won, if the gap was narrow or, in r²SCAN+rVV10, if one atom had filled and empty levels close together. A molecule with a small gap was tried at other total moments. Other methods began from r²SCAN+rVV10's moments, and on a slab kept an open shell's total. The lowest state is given, and that search can miss a lower one. The values in HSE06-D3(BJ), rev-vdW-DF2 and RPBE are such single points on r²SCAN+rVV10's structures, and not those methods' own minima or saddles. RPBE has no dispersion term, so can put a state that dispersion binds, as it does a large adsorbed molecule, far too high. Short launches in RPBE start each run, seed its spins, and print the charges of r²SCAN+rVV10's orbitals, which they then hold still. Their energies and forces, of which VASP can warn, aren't used. HSE06's exact exchange is on VASP's coarser grid (PRECFOCK = Fast), which by an estimate puts about 1% of such cases off by 0.02 to 0.05 eV, or over 10% of a small value.", "search": "Paths were searched with the potential PET-MAD (PET-MAD-S 1.6, learned from r²SCAN without spin), with D3(BJ) added. From 2 choices of reacting atoms it relaxed 174 poses with the bonds half made, tried to climb from 5 of them to saddles, and drove the bonds from 16 other starts, and found 12 paths, repeats included. 5 of the lowest paths were then tried in DFT. The record gives one that runs downhill from the gas if there is one, and otherwise the lowest, preferring those without side reactions. Each saddle has a negative curvature in DFT, and was followed down on both sides. A lower path, or another reaction altogether, may exist. Any barrier between the gas and the path's start wasn't searched for in DFT. Beside those counts, a second search from 22 new starts, with another learned potential, offered DFT two further paths. The lowest product was also sought by a second search, from new starts. DFT also relaxed an adsorbed form that an earlier search had met on this surface, for this step or another. That gave the adsorbed complex.", "clusters": "A value “on a cluster” is the slab's in HSE06-D3(BJ), plus the named method's less HSE06-D3(BJ)'s on H11F2N3Si3, which is cut from each structure around the reacting atoms, with H on its 9 cut bonds. A gas is its own cluster. Those runs are PySCF's, all-electron and scalar-relativistic (X2C), with density fitting and no counterpoise correction. The functionals are in x2c-TZVPPall with added diffuse functions, and the VV10 and rVV10 terms are evaluated on densities that were converged without them. CCSD(T) is on restricted Hartree–Fock orbitals in x2c-TZVPPall, with a frozen core, and without the empty natural orbitals that MP2 and HSE06 hardly fill. MP2 adds those orbitals and the step to x2c-QZVPPall with diffuse functions, without extrapolating. Whatever the cluster leaves out, such as most of a molecule's binding by dispersion, stays the hybrid's. As a test of the cut, the change from r²SCAN+rVV10 to HSE06-D3(BJ) in the barrier differs by 0.03 eV between cluster and slab, or 2% of that value. In six steps of deposition, ωB97M-V's values on a cluster lay a mean 0.07 eV (6%) from its values on the whole slab in our DFT code, mostly binding more, and 0.19 eV (25%) for one adsorption.", "zero_point_terms": "They are harmonic, from the vibrations of 10 atoms at and around the reacting bonds, with all the others held. DFT's are from central differences of 0.03 Å, which soften the turning of an X–H, so that a free H₂'s or HF's reads up to about 200i cm⁻¹. "}, "known_errors": ["Where 17 saddles from the same search were set against experiments, mostly for small molecules on silicon and metals, r²SCAN+rVV10's energy from the gas was off by 0.38 eV on average (70% of their mean size), and too low in 16. Against seven measured activation energies of eliminations from silanes, halodisilanes and germanes in the gas, r²SCAN+rVV10 with zero-point terms was off by 0.18 eV on average (8%), and missed our mark on the changes between like reactions (0.28 eV off, or about 100% of their mean size). On those molecules ωB97M-V (7%) and CCSD(T) (5%) met our marks. The highest step of one atom's removal didn't predict the measured activation energies of eight whole etches of Si and SiO₂, and missed our mark. Three of those, all by halogens or their atoms, had a stage for which no path to a stable product was found, and the other five were off by 0.8 eV on average (about 80%). These checks, and any counts of repeated searches, are from calculations in our DFT code, another code. The quickest 26 of 28 steps that were searched afresh in both codes had the same sort of outcome, though in one a search found only a part of the path. Their r²SCAN+rVV10 barriers and other energies differed by a mean 0.018 eV (under 2%), and by at most 0.05 eV but for two reaction energies (0.13 and 0.28 eV), whose searches probably found different products. The other 2 weren't compared.", "In a random 44 steps with a whole barrier, a harder search from another seed moved that by a mean 0.04 eV (3%), and lowered no highest saddle by over 0.05 eV, but in two it found only a barrier 0.3 or 0.5 eV (5 or 48%) higher. Of eight with a partial or stray path, it lowered one by 1.05 eV (75% of those barriers' mean). Of 11 with no barrier, it gave a saddle in one. ", "Energies are electronic ones, extrapolated to no smearing, with no zero-point, thermal or entropy terms and no spin–orbit coupling. They hold for this slab and coverage, and the slab's size wasn't varied for this case."], "doubts": ["Some of these results are doubtful; see the notes after them."], "reacting_bonds": {"mechanism_searched": "The reacting Si atom gains F, and the N atom from which it parts gains H.", "site_and_mechanism": "directly", "bonds_to_form": ["Si85–F150", "N94–H151"], "bonds_to_break": ["F150–H151", "Si85–N94"]}, "outcome": "Two saddles were found on the path.", "values": [{"quantity": "barrier", "definition": "The energy of saddle 2 less that of the adsorbed complex. It's the path's largest rise from a minimum to a later saddle. The path itself starts 0.40 eV above the latter, and no barrier between those two was calculated.", "eV": {"r²SCAN+rVV10": 1.27, "CCSD(T) on a cluster": 1.42, "HSE06-D3(BJ)": 1.41, "rev-vdW-DF2": 1.28, "RPBE": 1.45, "ωB97M-V on a cluster": 1.34}, "agreement": "The slab's 3 methods with dispersion span 0.14 eV, or 11% of r²SCAN+rVV10's value.", "zero_point_term_to_add_eV": {"r²SCAN+rVV10": 0.03}}, {"quantity": "saddle's energy from the gas", "definition": "The energy of saddle 2 less that of the reactants apart. It's negative where the saddle lies below the gas's level.", "eV": {"r²SCAN+rVV10": 0.65, "CCSD(T) on a cluster": 0.91, "HSE06-D3(BJ)": 0.85, "rev-vdW-DF2": 0.7, "RPBE": 1.15, "ωB97M-V on a cluster": 0.8}, "agreement": "The slab's 3 methods with dispersion agree on the sign, and span 0.20 eV, or 31% of r²SCAN+rVV10's value. RPBE, without dispersion, has the same sign as r²SCAN+rVV10.", "zero_point_term_to_add_eV": {"r²SCAN+rVV10": 0.11}}, {"quantity": "reverse barrier", "definition": "The energy of saddle 2 less that of the path's end. It's the largest such rise on the way back from the path's end.", "eV": {"r²SCAN+rVV10": 0.56, "CCSD(T) on a cluster": 0.64, "HSE06-D3(BJ)": 0.58, "rev-vdW-DF2": 0.39, "RPBE": 0.22, "ωB97M-V on a cluster": 0.59}, "agreement": "The slab's 3 methods with dispersion span 0.19 eV, or 34% of r²SCAN+rVV10's value.", "zero_point_term_to_add_eV": {"r²SCAN+rVV10": -0.01}}, {"quantity": "adsorption energy", "definition": "The energy of the adsorbed complex less that of the reactants apart. It's negative where the gas binds, before it reacts. Only places near the reacting sites were searched.", "eV": {"r²SCAN+rVV10": -0.63, "CCSD(T) on a cluster": -0.51, "HSE06-D3(BJ)": -0.56, "rev-vdW-DF2": -0.58, "RPBE": -0.3, "ωB97M-V on a cluster": -0.54}, "agreement": "The slab's 3 methods with dispersion agree on the sign, and span 0.07 eV, or 11% of r²SCAN+rVV10's value. RPBE, without dispersion, has the same sign as r²SCAN+rVV10.", "zero_point_term_to_add_eV": {"r²SCAN+rVV10": 0.08}}, {"quantity": "reaction energy", "definition": "The energy of the path's end less that of the reactants apart. It's negative where the step releases energy. The product is the minimum in which this path ends, and may not be the lowest.", "eV": {"r²SCAN+rVV10": 0.08, "CCSD(T) on a cluster": 0.27, "HSE06-D3(BJ)": 0.27, "rev-vdW-DF2": 0.32, "RPBE": 0.93, "ωB97M-V on a cluster": 0.21}, "agreement": "The slab's 3 methods with dispersion agree on the sign, and span 0.24 eV. RPBE, without dispersion, has the same sign as r²SCAN+rVV10.", "zero_point_term_to_add_eV": {"r²SCAN+rVV10": 0.11}}, {"quantity": "reaction energy to the lowest product found", "definition": "The same equation's energy, to the lowest product of a separate search over sites and conformers, which a learned potential proposed and DFT relaxed. No path to that product was calculated. This case's series take this value. Its route or site: directly. In it N79 is bonded to H151, Si43 and Si67; Si85 is bonded to F149, F150, N94 and N99; F150 is bonded to Si85; H151 is bonded to N79.", "eV": {"r²SCAN+rVV10": -0.28, "HSE06-D3(BJ)": -0.1, "rev-vdW-DF2": -0.14, "RPBE": 0.12}, "agreement": "The slab's 3 methods with dispersion agree on the sign, and span 0.18 eV, or 64% of r²SCAN+rVV10's value. RPBE, without dispersion, has the opposite sign to r²SCAN+rVV10."}], "rate_constants": {"about": "log₁₀ of rates in s⁻¹ over one saddle at one site, by harmonic transition-state theory. Each takes its method's energies, and r²SCAN+rVV10's quantum vibrations of the atoms that the zero-point terms cover, with those under 50 cm⁻¹ raised to that. The spread is that of the methods with dispersion. It isn't the whole error, since tunnelling, other paths, anharmonic motion and the other atoms' entropy are left out. None is given where a barrier is too low for the theory, or from a molecule that the method binds by under 3kT. They haven't been checked against measurements, and aren't rates of growth or etching.", "tables": [{"of": "From the gas over saddle 2. It's for a free site and an ideal gas at 1 Torr, and holds while adsorbed molecules mostly desorb again. None is given where they would mostly fill the site.", "rates": [{"celsius": 25, "log10_per_second": {"r²SCAN+rVV10": -10.2, "CCSD(T) on a cluster": -14.7, "HSE06-D3(BJ)": -13.7, "rev-vdW-DF2": -11.2, "RPBE": -18.7, "ωB97M-V on a cluster": -12.8}, "spread_in_decades": 4.5}, {"celsius": 250, "log10_per_second": {"r²SCAN+rVV10": -5.1, "CCSD(T) on a cluster": -7.6, "HSE06-D3(BJ)": -7.0, "rev-vdW-DF2": -5.6, "RPBE": -9.9, "ωB97M-V on a cluster": -6.6}, "spread_in_decades": 2.5}, {"celsius": 600, "log10_per_second": {"r²SCAN+rVV10": -2.3, "CCSD(T) on a cluster": -3.8, "HSE06-D3(BJ)": -3.5, "rev-vdW-DF2": -2.6, "RPBE": -5.2, "ωB97M-V on a cluster": -3.2}, "spread_in_decades": 1.5}]}, {"of": "From the adsorbed complex over saddle 2. The molecule can desorb instead, so this doesn't rank gases by how readily they react.", "rates": [{"celsius": 25, "log10_per_second": {"r²SCAN+rVV10": -10.1, "CCSD(T) on a cluster": -12.6, "HSE06-D3(BJ)": -12.4, "rev-vdW-DF2": -10.2, "RPBE": -13.1, "ωB97M-V on a cluster": -11.2}, "spread_in_decades": 2.5}, {"celsius": 250, "log10_per_second": {"r²SCAN+rVV10": -0.7, "CCSD(T) on a cluster": -2.2, "HSE06-D3(BJ)": -2.1, "rev-vdW-DF2": -0.8, "RPBE": -2.5, "ωB97M-V on a cluster": -1.3}, "spread_in_decades": 1.5}, {"celsius": 600, "log10_per_second": {"r²SCAN+rVV10": 4.2, "CCSD(T) on a cluster": 3.4, "HSE06-D3(BJ)": 3.4, "rev-vdW-DF2": 4.2, "RPBE": null, "ωB97M-V on a cluster": 3.9}, "spread_in_decades": 0.8}]}, {"of": "Backwards from the path's end over saddle 2.", "rates": [{"celsius": 25, "log10_per_second": {"r²SCAN+rVV10": 2.9, "CCSD(T) on a cluster": 1.5, "HSE06-D3(BJ)": 2.6, "rev-vdW-DF2": 5.8, "RPBE": 8.6, "ωB97M-V on a cluster": 2.3}, "spread_in_decades": 4.3}, {"celsius": 250, "log10_per_second": {"r²SCAN+rVV10": 6.8, "CCSD(T) on a cluster": 6.1, "HSE06-D3(BJ)": 6.7, "rev-vdW-DF2": 8.5, "RPBE": 10.1, "ωB97M-V on a cluster": 6.6}, "spread_in_decades": 2.4}, {"celsius": 600, "log10_per_second": {"r²SCAN+rVV10": 9.0, "CCSD(T) on a cluster": 8.5, "HSE06-D3(BJ)": 8.9, "rev-vdW-DF2": 10.0, "RPBE": 10.9, "ωB97M-V on a cluster": 8.8}, "spread_in_decades": 1.5}]}]}, "notes": ["Where two minima follow each other on the path, the saddle between them wasn't located. They can differ in conformation or in bonding.", "The first search's path had its top at +0.65 eV from the reactants apart in r²SCAN+rVV10, and a saddle at which none of the step's bonds was clearly changing. So the search was repeated from another seed. That gave a path whose saddles and end reach +0.65 eV, and whose end, which may be no minimum or may have reacted further, lies at +0.10 eV. It was less sound or not clearly better, so this record gives the first. The first's end lies at +0.09 eV."], "states": {"about": "All of these are r²SCAN+rVV10's, unless a key names another method. An atom's number is its place in the cell, and a bonded neighbour is any atom within about 1.3 times the sum of the covalent radii, which at a saddle can be a mere contact. Energies count from the surface before the step, with any arriving gas far away. An imaginary wavenumber is from DFT's curvature along a direction that the optimiser's model gave, so its size is roughly a lower limit. Stiff vibrations are the harmonic ones above 1300 cm⁻¹, of the atoms around the reacting bonds alone. A slab's gap and edges are those of the whole thin slab at its k-points, surface states and underside included, so they aren't the material's own. Where a molecule has no bound empty level, its LUMO is a state of its box. The dipole is the whole cell's, and is positive where its positive end is on top. Bader's charges are from VASP's smooth valence density, in basins that critic2 found, and in tests lay up to 0.23 e from those of our DFT code (about 6% of Si's, and 10% of H's). ", "in_order": [{"state": "the surface before the step", "is": "a minimum", "lengths_Å": {"Si85–N94": 1.71}, "stiff_vibrations_per_cm": [3399], "bonded_neighbours_Å": {"Si85": "F149 1.60, N99 1.71, N94 1.71, N79 1.72", "N94": "Si85 1.71, Si88 1.72, Si91 1.72"}, "bader_charges_e": {"Si85": 3.15, "N94": -2.31}, "gap_eV": {"r²SCAN+rVV10": 4.62, "HSE06-D3(BJ)": 4.99}, "band_edges_from_the_vacuum_eV": {"r²SCAN+rVV10": {"highest_filled": -6.56, "lowest_empty": -1.94}, "HSE06-D3(BJ)": {"highest_filled": -7.22, "lowest_empty": -2.22}}, "dipole_e_Å": -1.18}, {"state": "the arriving gas", "is": "a molecule of HF", "lengths_Å": {"F150–H151": 0.92}, "stiff_vibrations_per_cm": [4055], "bonded_neighbours_Å": {"F150": "H151 0.92", "H151": "F150 0.92"}, "bader_charges_e": {"F150": -0.77, "H151": 0.77}, "homo_lumo_gap_eV": {"r²SCAN+rVV10": 9.72, "HSE06-D3(BJ)": 10.73}}, {"state": "the adsorbed complex", "is": "a minimum off the path, the lowest that was found with the gas whole, which may lie at another site", "energy_eV": -0.63, "lengths_Å": {"F150–H151": 0.97, "H151–O137": 1.56, "F150–H147": 1.71}, "stiff_vibrations_per_cm": [3084, 3407], "bonded_neighbours_Å": {"O137": "H140 1.00, Si88 1.66", "H147": "O144 0.98", "F150": "H151 0.97", "H151": "F150 0.97"}, "bader_charges_e": {"O137": -1.49, "H147": 0.7, "F150": -0.82, "H151": 0.78, "sum over the atoms from the gas": -0.04}, "gap_eV": {"r²SCAN+rVV10": 4.63, "HSE06-D3(BJ)": 5.01}, "dipole_e_Å": -1.27}, {"state": "the path's start", "is": "a minimum", "energy_eV": -0.22, "lengths_Å": {"Si85–F150": 3.42, "N94–H151": 1.86, "F150–H151": 0.95, "Si85–N94": 1.74}}, {"state": "saddle 1", "is": "a saddle", "energy_eV": 0.58, "lengths_Å": {"Si85–F150": 2.26, "N94–H151": 1.05, "F150–H151": 1.73, "Si85–N94": 1.83}, "angles_deg": {"H151–F150–Si85": 63, "N94–Si85–F150": 73, "F150–H151–N94": 123, "Si85–N94–H151": 92}, "stiff_vibrations_per_cm": [3000, 3508], "bonded_neighbours_Å": {"Si85": "F149 1.60, F150 2.26, N99 1.67, N79 1.76, N94 1.83", "N94": "H151 1.05, Si88 1.79, Si85 1.83, Si91 1.84", "F150": "Si85 2.26", "H151": "N94 1.05"}, "bader_charges_e": {"Si85": 3.14, "N94": -2.12, "F150": -0.81, "H151": 0.55, "sum over the atoms from the gas": -0.27}, "gap_eV": {"r²SCAN+rVV10": 4.63, "HSE06-D3(BJ)": 5.03}, "dipole_e_Å": -1.13}, {"state": "intermediate 1", "is": "a minimum", "energy_eV": 0.42, "lengths_Å": {"Si85–F150": 1.78, "N94–H151": 1.03, "F150–H151": 1.98, "Si85–N94": 1.86}}, {"state": "intermediate 2", "is": "a minimum", "energy_eV": 0.4, "lengths_Å": {"Si85–F150": 1.79, "N94–H151": 1.03, "F150–H151": 2.0, "Si85–N94": 1.86}}, {"state": "saddle 2", "is": "a saddle", "energy_eV": 0.65, "lengths_Å": {"Si85–F150": 1.7, "N94–H151": 1.03, "F150–H151": 2.9, "Si85–N94": 1.93}, "angles_deg": {"H151–F150–Si85": 54, "N94–Si85–F150": 114, "F150–H151–N94": 88, "Si85–N94–H151": 101}, "stiff_vibrations_per_cm": [3325, 3511], "bonded_neighbours_Å": {"Si85": "F149 1.68, F150 1.70, N99 1.75, N79 1.78, N94 1.93", "N94": "H151 1.03, Si88 1.84, Si91 1.85, Si85 1.93", "F150": "Si85 1.70", "H151": "N94 1.03"}, "bader_charges_e": {"Si85": 3.17, "N94": -2.01, "F150": -0.85, "H151": 0.47, "sum over the atoms from the gas": -0.38}, "gap_eV": {"r²SCAN+rVV10": 4.64, "HSE06-D3(BJ)": 5.02}, "dipole_e_Å": -0.95}, {"state": "the path's end", "is": "a minimum", "energy_eV": 0.08, "lengths_Å": {"Si85–F150": 1.6, "N94–H151": 1.01, "F150–H151": 3.92, "Si85–N94": 2.99}, "stiff_vibrations_per_cm": [3478, 3551], "bonded_neighbours_Å": {"Si85": "F150 1.60, F149 1.60, N99 1.69, N79 1.70", "N94": "H151 1.01, Si91 1.70, Si88 1.71", "F150": "Si85 1.60", "H151": "N94 1.01"}, "bader_charges_e": {"Si85": 3.19, "N94": -2.0, "F150": -0.87, "H151": 0.46, "sum over the atoms from the gas": -0.41}, "gap_eV": {"r²SCAN+rVV10": 4.64, "HSE06-D3(BJ)": 5.03}, "dipole_e_Å": -0.92}]}, "structures": {"about": "Positions in Å of the reacting groups and the atoms that hold them, with the vacuum along +z. The minima and saddles are r²SCAN+rVV10's. The slab is periodic in its plane, so two bonded atoms may be printed a cell apart.", "the path's start": "N79 2.01 1.41 11.53; Si85 1.54 2.21 12.97; Si88 3.92 4.03 13.01; Si91 1.12 5.16 13.02; N94 2.21 3.80 13.22; N99 -0.13 2.35 12.93; F149 2.06 1.40 14.24; F150 1.83 3.86 15.95; H151 2.19 3.76 15.07", "saddle 1": "N79 1.99 1.42 11.58; Si85 1.49 2.14 13.10; Si88 4.00 4.04 12.99; Si91 1.08 5.21 13.02; N94 2.24 3.80 13.28; N99 -0.16 2.30 12.92; F149 2.33 1.26 14.14; F150 0.88 2.92 15.13; H151 2.16 3.76 14.33", "saddle 2": "N79 1.91 1.37 11.61; Si85 1.45 1.96 13.23; Si88 3.99 4.02 13.00; Si91 1.09 5.13 13.01; N94 2.22 3.71 13.39; N99 -0.12 2.62 12.82; F149 2.79 1.29 14.00; F150 0.68 1.40 14.64; H151 2.28 3.82 14.42", "the path's end": "N79 1.85 1.21 11.55; Si85 1.01 1.32 13.02; Si88 3.98 4.05 13.05; Si91 1.17 5.23 13.03; N94 2.30 3.99 13.34; N99 -0.20 2.49 12.94; F149 1.93 1.46 14.32; F150 0.09 0.07 13.41; H151 2.07 3.38 14.11"}, "notes_on_the_results": {"doubts": ["The crystal's own narrow channels run straight through the slab, to its held back. Its lowest empty level lies at its back.", "The path's start lies 0.40 eV above the adsorbed complex. No path up to it was converged, so a higher saddle may lie there.", "At saddle 2 none of the step's own bonds is clearly forming or breaking: each is either well beyond a bond's length or little changed by the unstable mode, in which F150 moves most. So it's either a very loose saddle or that of another motion on the way, such as a group's turning. Values that rest on it are this path's, and a better path may lie lower."]}, "run_times": ["search for the lowest product with the learned potential PET-MAD and D3(BJ) (151 atoms): 900 s on 16 vCPUs (AMD EPYC).", "search for the step's paths with the learned potential PET-MAD and D3(BJ), 2 runs (151 atoms): 4,859 to 8,529 s each on 16 vCPUs (AMD EPYC, Intel Xeon).", "starts for a second search with the learned potential PET-MAD and D3(BJ), 2 runs (151 atoms): 286 to 382 s each on 8 vCPUs (AMD EPYC).", "searches for saddles and their ends with a learned potential, and not DFT, 2 runs (151 atoms): 48 to 66 s each on one shared H100.", "single points on a second search's paths with the learned potential PET-MAD and D3(BJ), 2 runs (151 atoms): 160 to 181 s each on 4 vCPUs (AMD EPYC, Intel Xeon).", "first guesses at the step's saddles with the learned potential PET-MAD and D3(BJ) (151 atoms): 321 s on 16 vCPUs (AMD EPYC).", "relaxations with a learned potential, and not DFT (151 atoms): 40 s on one shared H100.", "checks of the proposed structures with the learned potential PET-MAD and D3(BJ) (151 atoms): 35 s on 8 vCPUs (AMD EPYC).", "single points of a molecule or a capped cluster in HSE06-D3(BJ), ωB97M-V, r²SCAN+rVV10, in a triple-zeta basis, in PySCF, 6 runs (2 to 19 atoms): 10 to 137 s each on 8 vCPUs (AMD EPYC, Intel Xeon).", "CCSD(T) of a molecule or a capped cluster in a triple-zeta basis, with MP2 in a quadruple-zeta one, in PySCF, 5 runs (17 to 19 atoms): 196 to 481 s each on 16 vCPUs (AMD EPYC, Intel Xeon).", "CCSD(T) of a molecule or a capped cluster in a triple-zeta basis, with MP2 in a quadruple-zeta one, in PySCF (2 atoms): 10 s on 8 vCPUs (AMD EPYC)."]}